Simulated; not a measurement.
{"formula": "BeTe", "space_group": "F-43m", "property": "the electronic and static permittivities, Born charges and optical vibrations at Γ", "method": {"name": "a repeat of the dielectric response, starting from the crystal as relaxed in r²SCAN", "program": "VASP 6.6.1", "run_in": "r²SCAN", "the_first_calculation_was_run_in": "r²SCAN", "as_run": ["VASP calculated the response to a field from finite fields, and the vibrations at Γ from displacements in r²SCAN, for the crystal as our DFT code relaxed it."], "by_quantity": ["birefringence: r²SCAN, of the electrons alone, at long wavelengths; in size", "refractive index: r²SCAN, of the electrons alone, at long wavelengths"], "the_first_calculation_in_general": "Perturbation theory gives the electronic permittivity and, except in most magnets, the Born charges. Where it can't take the ground state's functional, another stands in. Harmonic vibrations give the ions' part. Against measurements, r²SCAN's electronic permittivity was typically 5% off (HSE06's 2%), at worst 31% high or 66% low, and the top frequency 3%. Across 120 crystals, r²SCAN's static permittivity was typically 4% off below 20, and 21% above. Our DFT code gives the electrons' response and force constants. A repeat uses VASP. Our own scripts take slopes where runs give only forces or Berry phases, impose symmetry and sum rules, find the modes, and apply Gonze and Lee's formulas.", "caveats": ["VASP's response to a field is on a fixed k-mesh, and unlike our DFT code's has no test of its own error."]}, "notes": ["VASP calculated the response to a field from finite fields, and the vibrations at Γ from displacements in r²SCAN, for the crystal as our DFT code relaxed it.", "VASP's response to a field is on a fixed k-mesh, and unlike our DFT code's has no test of its own error. We set its finite fields up to 2.5 times as strong as those from which VASP warns of tunnelling."], "values": {"electronic_permittivity": 6.82, "static_permittivity": 8.1, "refractive_index": 2.612, "birefringence": 0, "lowest_optical_vibration_at_Γ_in_cm⁻¹": 458, "highest_vibration_at_Γ_without_the_longitudinal_shift_in_cm⁻¹": 458, "highest_vibration_at_Γ_with_the_longitudinal_shift_in_cm⁻¹": 499}, "structure": {"cell": {"a": 5.658}, "sites": [["Be", "4a", 0, 0, 0], ["Te", "4c", 0.25, 0.25, 0.25]], "relaxed_in": "r²SCAN", "starting_structure": "a calculated one from the Materials Project"}, "notes_on_the_results": {"notes": ["Electronic permittivity ε∞, with the ions held: 6.82. Well below the gap and above the vibrations, the mean gives a refractive index of 2.612.", "Born charges in e, as means over directions: Be +1.43, Te −1.43.", "Static permittivity, with the ions free and the cell held: 8.09. The ions' part comes from the vibration at 458 cm⁻¹, whose kinetic energy is 93% Be.", "Optical vibrations at Γ, without the longitudinal shift, in cm⁻¹: 458* (×3). Those marked * are infrared-active. With the field that a long polar wave brings, the highest frequency in any direction is 499 cm⁻¹."]}, "run_times": {"this_calculation": ["VASP, r²SCAN finite-field permittivity and Born charges with their ground state (2 atoms, 7×7×7 k-mesh): 18 min on 16 vCPUs (AMD EPYC).", "VASP, r²SCAN forces in one displaced cell for Γ phonons, 2 runs (2 atoms, 6×6×6 k-mesh): 17 to 21 s each on 16 vCPUs (Intel Xeon).", "Together these used 5.0 vCPU-hours."]}}